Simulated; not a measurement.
{"formula": "Ba2S3", "space_group": "I4_1md", "property": "shifts of the vibrations at Γ with pressure", "method": {"name": "harmonic modes at Γ, from force constants by displacements in r²SCAN+rVV10, in cells with 2% less and more volume, with the shape and atoms relaxed", "program": "The DFT code, with our own scripts for the modes and their slopes", "known_error": "In our tests on 14 insulators without moments, half of 62 measured slopes, all under 10 cm⁻¹ per GPa, were met within 0.4, and nine in ten within 1.1."}, "notes": ["A Grüneisen parameter is −d ln ν/d ln V, and a slope is that times the frequency over the bulk modulus, both at zero pressure and 0 K.", "Under 50 cm⁻¹ neither a Grüneisen parameter nor a slope counts as a value, since a small error in the forces can change them much.", "In our tests, two codes' Grüneisen parameters differed by up to 0.15 for lines above 170 cm⁻¹, and mostly by up to 0.4 for those from 90 to 150, and none under 90 was compared. For a line near 90 cm⁻¹ that pressure softens fast, they were −5.9 and −4.4.", "Polar modes are taken at their transverse frequencies.", "The remaining notes are on the crystal's structure and ground state.", "The gap in r²SCAN+rVV10 is typically 20 to 30% too narrow, by our tests."], "values": {"highest_mode_slope_cm-1_per_GPa": -0.6, "highest_mode_gruneisen_parameter": -0.05, "least_gruneisen_parameter_of_modes_from_50_cm-1": -0.05, "modes": [{"frequency_cm-1": 34, "symmetry": "E", "allowed_in": "Raman and infrared", "gruneisen_parameter": null, "slope_cm-1_per_GPa": null, "kinetic_energy_and_motion": "Ba 76%, S 24%"}, {"frequency_cm-1": 68, "symmetry": "E", "allowed_in": "Raman and infrared", "gruneisen_parameter": 1.5, "slope_cm-1_per_GPa": 2.6, "kinetic_energy_and_motion": "S 61%, Ba 39%"}, {"frequency_cm-1": 78, "symmetry": "E", "allowed_in": "Raman and infrared", "gruneisen_parameter": 0.8, "slope_cm-1_per_GPa": 1.6, "kinetic_energy_and_motion": "Ba 93%"}, {"frequency_cm-1": 93, "symmetry": "B1", "allowed_in": "Raman", "gruneisen_parameter": 1.4, "slope_cm-1_per_GPa": 3.5, "kinetic_energy_and_motion": "Ba 96%"}, {"frequency_cm-1": 99, "symmetry": "A1", "allowed_in": "Raman and infrared", "gruneisen_parameter": 1.4, "slope_cm-1_per_GPa": 3.5, "kinetic_energy_and_motion": "Ba 97%"}, {"frequency_cm-1": 101, "symmetry": "E", "allowed_in": "Raman and infrared", "gruneisen_parameter": 0.8, "slope_cm-1_per_GPa": 2.1, "kinetic_energy_and_motion": "Ba 68%, S 32%"}, {"frequency_cm-1": 115, "symmetry": "B1", "allowed_in": "Raman", "gruneisen_parameter": 1.0, "slope_cm-1_per_GPa": 3.0, "kinetic_energy_and_motion": "Ba 99%"}, {"frequency_cm-1": 134, "symmetry": "E", "allowed_in": "Raman and infrared", "gruneisen_parameter": 3.1, "slope_cm-1_per_GPa": 10.7, "kinetic_energy_and_motion": "S 76%, Ba 24%; shifts S₂ groups"}, {"frequency_cm-1": 153, "symmetry": "B2", "allowed_in": "Raman", "gruneisen_parameter": 2.7, "slope_cm-1_per_GPa": 11.0, "kinetic_energy_and_motion": "S 100%; turns S₂ groups"}, {"frequency_cm-1": 156, "symmetry": "A2", "allowed_in": "neither Raman nor infrared", "gruneisen_parameter": 2.6, "slope_cm-1_per_GPa": 10.7, "kinetic_energy_and_motion": "S 100%; turns S₂ groups"}, {"frequency_cm-1": 161, "symmetry": "A1", "allowed_in": "Raman and infrared", "gruneisen_parameter": 1.3, "slope_cm-1_per_GPa": 5.5, "kinetic_energy_and_motion": "S 75%, Ba 25%; shifts S₂ groups"}, {"frequency_cm-1": 172, "symmetry": "B1", "allowed_in": "Raman", "gruneisen_parameter": 0.89, "slope_cm-1_per_GPa": 4.0, "kinetic_energy_and_motion": "S 96%; shifts S₂ groups"}, {"frequency_cm-1": 190, "symmetry": "E", "allowed_in": "Raman and infrared", "gruneisen_parameter": 1.08, "slope_cm-1_per_GPa": 5.4, "kinetic_energy_and_motion": "S 94%; turns S₂ groups"}, {"frequency_cm-1": 195, "symmetry": "A1", "allowed_in": "Raman and infrared", "gruneisen_parameter": 1.86, "slope_cm-1_per_GPa": 9.5, "kinetic_energy_and_motion": "S 96%"}, {"frequency_cm-1": 207, "symmetry": "E", "allowed_in": "Raman and infrared", "gruneisen_parameter": 1.77, "slope_cm-1_per_GPa": 9.6, "kinetic_energy_and_motion": "S 91%"}, {"frequency_cm-1": 211, "symmetry": "B1", "allowed_in": "Raman", "gruneisen_parameter": 1.65, "slope_cm-1_per_GPa": 9.2, "kinetic_energy_and_motion": "S 100%"}, {"frequency_cm-1": 226, "symmetry": "E", "allowed_in": "Raman and infrared", "gruneisen_parameter": 1.75, "slope_cm-1_per_GPa": 10.4, "kinetic_energy_and_motion": "S 90%"}, {"frequency_cm-1": 476, "symmetry": "B1", "allowed_in": "Raman", "gruneisen_parameter": -0.05, "slope_cm-1_per_GPa": -0.6, "kinetic_energy_and_motion": "S 100%; stretches S–S"}, {"frequency_cm-1": 478, "symmetry": "A1", "allowed_in": "Raman and infrared", "gruneisen_parameter": -0.05, "slope_cm-1_per_GPa": -0.6, "kinetic_energy_and_motion": "S 100%; stretches S–S"}], "bulk_modulus_GPa": 38, "percent_change_of_axes_for_1_percent_of_volume": {"a": 0.44, "c": 0.11}}, "structure": {"cell": {"a": 5.949, "c": 16.089}, "sites": [["Ba", "4a", 0, 0, 0], ["Ba", "4a", 0, 0, 0.4003], ["S", "4a", 0, 0, 0.1978], ["S", "8b", 0, 0.3227, 0.8376]], "relaxed_in": "r²SCAN+rVV10", "starting_structure": "a calculated one from the Materials Project"}, "ground_state": {"method": "r²SCAN+rVV10", "program": "dft", "energy_above_hull_meV_per_atom": 39, "magnetic_order": "none"}, "notes_on_the_results": {"notes": ["A separate calculation of its harmonic spectrum, by frozen waves, found no imaginary mode at its own wavevectors."]}, "run_times": {"this_property": ["r²SCAN+rVV10 relaxation in a fixed cell, 5 runs (10 atoms, 147 k-points): from 7 s (2 steps) to 11 s (3 steps) on 16 vCPUs (AMD EPYC), summing to 44 s.", "r²SCAN+rVV10 finite-difference Γ-point phonons with their ground state, 3 runs (10 atoms, 75 k-points): 30 to 89 s each on 16 vCPUs, summing to 2.7 min.", "Together these used 55 vCPU-minutes."]}}